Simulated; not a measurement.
{"formula": "NaC3O3N3H3Cl", "space_group": "P6_3/mmc", "property": "band gap", "method": {"name": "HSE06, without phonons or spin–orbit coupling, but for the values that name the coupling", "program": "dft"}, "structure": {"cell": {"a": 7.673, "c": 6.352}, "sites": [["Na", "2a", 0, 0, 0], ["C", "6h", 0.7718, 0.5436, 0.25], ["O", "6h", 0.8641, 0.7282, 0.25], ["N", "6h", 0.5663, 0.1326, 0.25], ["H", "6h", 0.4883, 0.9766, 0.25], ["Cl", "2c", "1/3", "2/3", 0.25]], "relaxed_in": "r²SCAN", "starting_structure": "a measured one from the Crystallography Open Database"}, "values": {"band_gap_eV": 5.72, "gap_type": "indirect", "valence_top_at": "Γ", "conduction_bottom_at": "K", "least_direct_gap_eV": 5.75, "least_direct_gap_at": "K", "band_gap_with_spin_orbit_eV": 5.72}, "ground_state": {"method": "r²SCAN", "program": "dft", "energy_above_hull_meV_per_atom": 0, "band_gap_eV": 4.75, "magnetic_order": "none"}, "notes_on_the_results": {"notes": ["Spin–orbit coupling doesn't change the gap in r²SCAN on this structure, and so is taken not to change HSE06's."], "on_the_method": {"known_error": "In our tests on crystals other than halides to which it gave 4 to 6 eV, HSE06 missed 14 measured band gaps by 0.4 eV on average, nearly always too narrow, and 28 edges of absorption by as much, either way."}}, "run_times": {"this_property": ["HSE06 single point with band energies (28 atoms, 3×3×3 k-mesh, bands at 4 k-points): 19 s on 16 vCPUs (AMD EPYC).", "r²SCAN+SOC single point with band energies (28 atoms, 36 k-points, with a search for the band edges over many further k-points): 15 s on 16 vCPUs (AMD EPYC).", "Together these used 9.1 vCPU-minutes.", "Of these, the runs added for a study of the band edges with spin–orbit coupling (methods run: r²SCAN+SOC) used 4.0 vCPU-minutes.", "A calculation may also rest on runs that weren't added for it."]}}